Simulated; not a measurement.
{"film": "amorphous Ga–Zn oxide (Ga:Zn = 1:2)", "defect": "two H in an oxygen vacancy", "method": "Plane-wave PAW DFT in VASP 6.6.1, with the potentials In_d, Ga_d_GW, Zn, O and H, at 450 eV, in a periodic amorphous cell of about 72 metal atoms, made self-consistent at the one k-point (¼, ¼, ¼). Each run begins with a rough one in PBEsol, which in a charged cell gives a BRMIX warning, as it starts from neutral atoms. Every run is a single point at a structure that r²SCAN relaxed in our DFT code, in a cell that a learned potential had quenched. A defect's structure is a minimum from a search about one site. It needn't be the lowest there, nor its charge the stable one. The cell has one defect for about 100 O, and a uniform background cancels any charge. Its O are matched to the perfect film's by the least movement, which also names any vacant site, and a distance from the defect is from the nearest of that site and its H. r²SCAN and LAK are meta-GGAs, and HSE06 is a screened hybrid. A shift is a core electron's binding energy, as XPS sees it, less its element's mean in the perfect cell. An initial-state shift has no hole, and is that of the depth of r²SCAN's 1s level, for the metals too. A shift with the hole comes from the cost in total energy of taking an electron from one atom's O 1s, In 3d, Ga 2p or Zn 2p shell and out of the cell, while the valence electrons relax, without spin, and the atoms and the other core electrons are held. That cost less the 1s level's depth is set against its mean over eight O, or two atoms of that metal, drawn at random from the perfect cell, and the difference is added to the initial-state shift. A defect's cell is aligned with the perfect one on the levels of the half of the atoms that lie furthest from the defect. The atoms described are any hydroxyl's O, the nearest metal to any H on metal and, where electrons are trapped, the nearby metal or pair of metals whose spheres gain most s electrons in r²SCAN. Beside an H, those must also match the metals that hold the electrons in our DFT code. If that leaves no O or no metal, the most changed one is added, which is that within 4 Å whose 1s level the defect moves most, up or down. In, Ga and Zn count as bonded to O within 2.65, 2.35 and 2.5 Å, and to H within 2.45, 2.2 and 2.25, and H to O within 1.3.", "film's_making": "The film is modelled by 7 cubic, periodic and stoichiometric cells of 156 atoms, with no surface and no hydrogen of their own. A learned potential cooled each from a melt, at 30 K/ps from 1,900 to 700 K, at no pressure. Most compositions were cooled more slowly, but those like this one then tend to crystallise. 1 more of this film's cells was dropped for beginning to crystallise. r²SCAN relaxed the cells to zero pressure, though a cube keeps a shear stress of about 1 GPa, and aged them: it put a vacancy (neutral, and +2) or a proton at each O, or a hydride beside each metal atom, relaxed, undid that and relaxed again, and kept any form that was over 0.04 eV lower with no O–O or metal–metal bond. A wider search can still find lower ones. A sputtered or ALD film isn't made so, and its structure may differ.", "known_errors": "An initial-state shift can have the wrong sign beside a defect: in our first 450 or so defects, r²SCAN's hole added 0.4 to 1.0 eV at a hydroxyl, and took 0.3 to 1.0 eV from a metal with trapped electrons, 0.2 ± 0.1 from a hydride's metal and 0.1 ± 0.2 from an O beside a vacancy. Beside a charged defect that was alone, with no free carriers, the shifts would be roughly 0.2 eV higher for each positive charge and lower for each negative one, which can be 100% of them, and that isn't added. The few drawn atoms leave the zero of the shifts with a hole unsure by about 0.04 eV, or 8% of a shift of 0.5 eV. In five defects' cells, a cutoff of 600 eV or four k-points moved r²SCAN's shifts by at most 0.01 eV, or 2% of their mean size. Between gases, such shifts were within about 5% of those of PySCF with all electrons, though each metal had only two or three gases. No larger cell was tried, and no second code has repeated a film.", "lab_check": "Against hydroxyls' measured O 1s shifts in eight crystalline hydroxides and oxyhydroxides, r²SCAN's were 14% (0.16 eV) off on average, mostly too small, which passes our bar of 25%. LAK's and HSE06's were 12% off. In amorphous InGaZnO₄, ZnGa₂O₄ and ZnAl₂O₄, seven separations of O 1s from a metal's line, less the same in that metal's own oxide, were 92% (0.23 eV) off in r²SCAN, which misses that bar, though the sources themselves scatter by 0.1 to 0.3 eV. The shifts of metal–metal bonds in GaSe and InSe had the right sign and were 33% too small, but are too few for a test. No shift at a vacancy or a hydride was checked.", "series": "XPS shifts: pairs of H in oxygen vacancies in amorphous Ga–Zn oxide (Ga:Zn = 1:2)", "cell": {"name": "cell 3, site 113", "atoms_with_no_defect": "Ga24 Zn48 O84", "side_Å": 12.61, "film's_density_g/cm³": 5.14}, "charge": "+2", "hydrogen_is": "one H on metal and a hydroxyl", "metals_about_the_vacant_site_in_the_perfect_film": "GaZn3", "atoms_within_4_Å_of_the_defect_or_described_below,_by_their_numbers_in_this_cell,_xyz_in_Å": "the vacant site: -0.22 0.66 -0.41; H 155: 0.00 0.00 0.00; H 156: -0.32 -0.67 3.11; O 145: 0.12 0.23 3.06; O 89: -0.01 -2.22 3.04; Zn 54: -0.05 1.03 1.27; Zn 36: -1.46 -0.81 -0.02; Zn 64: 1.77 -1.18 2.90; Zn 30: 2.01 -1.15 -0.71; Ga 5: 0.10 1.28 4.65; O 102: -1.63 2.14 1.53; O 83: 1.89 -1.92 1.03; Ga 8: -1.02 -3.29 4.10; O 138: 1.07 -1.31 -2.34; O 108: -2.33 -0.87 -1.73; O 134: 0.97 2.81 1.20; Zn 25: 0.21 -2.87 1.23; O 91: 0.79 2.21 -2.75; Ga 0: -0.78 3.01 -2.24; O 118: 2.96 0.49 -0.52; O 125: -2.83 -0.42 1.30; Zn 63: 2.37 1.77 -1.75; O 81: 0.47 0.12 6.05; O 139: -1.62 -2.72 0.51; Zn 40: -3.01 -2.23 1.99; O 129: -2.34 2.06 -2.59; Ga 19: -0.73 3.64 1.09; O 82: -0.86 3.97 -0.69; O 132: 2.44 -2.15 4.49; O 96: -1.20 -2.64 5.84; O 80: -1.41 2.26 4.70; O 88: 3.02 0.38 2.69; Zn 60: -0.57 -1.74 -3.03; Ga 12: -2.40 0.27 -3.19; O 78: -2.79 -3.18 3.63; Zn 56: -1.20 -0.78 -6.06; O 122: -2.90 -0.38 5.70; O 103: 1.56 2.31 4.23; Ga 22: -3.23 1.30 1.71; Zn 46: 2.07 -1.03 6.06; Zn 53: -3.13 1.38 4.90; O 106: -0.90 -0.05 -4.22", "about_this_form": ["The film doesn't go back once this defect is undone, so its changes include a lasting rearrangement."], "atoms": [{"line": "O 1s of atom 145", "is": "a hydroxyl's O", "neighbours_(and_how_many_O_each_metal_has)": "Ga at 1.91 Å (4 O), Zn at 1.96 Å (3 O), Zn at 2.18 Å (5 O); H at 1.008 Å", "from_the_defect_Å": 1.01, "in_the_perfect_film": "Ga at 1.83 Å (4 O), Zn at 1.84 Å (4 O), Zn at 1.94 Å (5 O)", "moved_from_there_Å": 0.03, "initial-state_shift_in_r²SCAN_eV": 0.88, "of_which_the_change_from_the_perfect_film_eV": 1.44, "shift_with_the_hole_eV": {"r²SCAN": 1.37, "LAK": 1.46, "HSE06": 1.38}}, {"line": "Zn 2p of atom 54", "is": "the nearest metal to an H on metal", "neighbours": "O at 1.95, 1.96 and 2.05 Å; H at 1.64 Å; nearest metal Zn at 2.65 Å", "from_the_defect_Å": 1.64, "in_the_perfect_film": "O at 1.84, 1.96, 1.97 and 2.17 Å; nearest metal Ga at 2.71 Å", "moved_from_there_Å": 0.24, "initial-state_shift_in_r²SCAN_eV": 1.18, "of_which_the_change_from_the_perfect_film_eV": 0.88, "shift_with_the_hole_eV": {"r²SCAN": 0.9, "LAK": 0.92, "HSE06": 0.93}}], "other_atoms_within_4_Å": {"columns": "the atom (and its neighbours), its distance from the defect in Å, its initial-state shift in r²SCAN, and the change in that from the perfect film, in eV", "rows": ["O 89 (GaZn2, was GaZn3) 1.58 -0.46 0.21", "Zn 36 (3 O and 1 H, was 4 O) 1.67 0.74 0.50", "Zn 64 (5 O) 2.16 0.01 0.58", "Zn 30 (4 O) 2.42 0.01 0.37", "Ga 5 (4 O) 2.53 -0.21 0.39", "O 102 (Ga2Zn) 2.82 -0.13 0.09", "O 83 (Zn4) 2.89 0.14 0.14", "Ga 8 (4 O) 2.89 -0.24 -0.07", "O 138 (GaZn2) 2.89 -0.21 0.19", "O 108 (GaZn3) 2.93 0.10 0.09", "O 134 (GaZn3) 2.94 0.43 0.29", "Zn 25 (4 O) 2.94 -0.07 0.06", "O 91 (GaZn3) 2.99 0.20 0.02", "Ga 0 (4 O) 3.03 0.33 -0.12", "O 118 (Zn3) 3.05 -0.56 0.17", "O 125 (GaZn2) 3.10 -0.36 -0.07", "Zn 63 (4 O) 3.13 0.49 0.15", "O 81 (GaZn3) 3.14 0.11 0.07", "O 139 (Zn4) 3.21 -0.24 -0.11", "Zn 40 (4 O) 3.30 -0.15 0.02", "O 129 (Ga3) 3.35 1.00 0.09", "Ga 19 (4 O) 3.38 0.01 -0.02", "O 82 (Ga2Zn) 3.38 -0.09 -0.19", "O 132 (GaZn3) 3.42 0.02 0.38", "O 96 (GaZn3) 3.48 -0.05 -0.03", "O 80 (GaZn2) 3.51 -0.61 0.16", "O 88 (GaZn3) 3.53 0.48 0.24", "Zn 60 (4 O) 3.55 0.17 0.15", "Ga 12 (4 O) 3.55 0.09 0.02", "O 78 (GaZn2) 3.56 -0.31 -0.05", "Zn 56 (4 O) 3.56 -0.18 -0.06", "O 122 (Zn4) 3.66 -0.30 0.04", "O 103 (Ga2Zn) 3.70 -0.18 0.15", "Ga 22 (4 O) 3.73 -0.38 -0.07", "Zn 46 (4 O) 3.82 -0.32 0.11", "Zn 53 (4 O) 3.91 -0.41 0.02", "O 106 (GaZn3) 3.93 0.19 -0.09"]}, "initial-state_shifts_in_r²SCAN_of_the_cell's_82_O_other_than_a_hydroxyl's": {"mean_change_from_the_perfect_film_of_the_21_within_4_Å_eV": 0.09, "greatest_eV": {"here": 1.0, "at_the_same_sites_in_the_perfect_film": 0.91}, "number_over_+0.8_eV": {"here": 2, "at_the_same_sites_in_the_perfect_film": 3}}, "rough_addition_to_the_shifts_beside_the_defect_if_it_were_alone,_with_no_background_or_free_carriers,_as_a_point_charge_in_the_film's_calculated_static_permittivity_eV": 0.51, "mean_seconds_for_one_hole_on_16_vCPUs,_with_the_last_two_starting_from_r²SCAN's_orbitals": {"the start in PBEsol": 242, "r²SCAN": 322, "LAK": 244, "HSE06": 2171}, "run_times": ["r²SCAN ground state, with core levels and field gradients, in VASP, 2 runs (156 to 157 atoms): 485 to 719 s each on 16 vCPUs (AMD EPYC).", "single points with a core hole in r²SCAN, then LAK, then HSE06, in VASP, 2 runs (157 atoms): 2,750 to 3,210 s each on 16 vCPUs (AMD EPYC, Intel Xeon).", "LAK ground state, with core levels and field gradients, in VASP (157 atoms): 496 s on 16 vCPUs (Intel Xeon).", "HSE06 ground state, with core levels and field gradients, in VASP (157 atoms): 4,674 s on 16 vCPUs (Intel Xeon)."]}